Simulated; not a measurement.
{"material": "Hf0.25Zr0.75O2 with Ge on 3.12% of the cation sites, stress-free", "series": ["Fluorite oxides with 1 Ge on cation sites, in a cell of 32 formula units, stress-free: the host changes", "Hf0.25Zr0.75O2 with 1 X on cation sites, in a cell of 32 formula units, stress-free: the element X changes", "Hf0.25Zr0.75O2 with n Ge on cation sites, in a cell of 32 formula units, stress-free: the number n changes"], "method": "Plane-wave PAW DFT in our DFT code, with static nuclei, in a neutral periodic cell of 32 formula units, Zr24Hf7GeO64. Structures were searched with the learned potential PET-MAD, which also proposed the steps, and relaxed on r²SCAN+rVV10's forces at the k-point (¼, ¼, ¼). Values in r²SCAN, PBEsol and LDA are each relaxed again in that functional, on its own lattice, and HSE06's are single points on the r²SCAN+rVV10 structures. Energies, gaps and charges are taken on four k-points that include Γ, after a search for lower electronic states, which also tries spin in the main method, and in the others if the gap is narrow. A gap is between the last filled and the first empty level there, a defect's included. The smooth cutoff is centred at 570 eV, or 510 eV in HSE06. The cell's edges are free and its angles held, but for the monoclinic phase's own. The polar phase's long axis is a, its polar and spacer layers alternate along b, and its polar axis is c. Space groups are those of the pure oxides. Each phase was tested for a plateau by relaxing its atoms further, towards 0.001 eV/Å, and then its cell if they moved, and any fall of over 0.5 meV per formula unit was kept. The cations are in one fixed quasi-random arrangement. Coordinations are Hoppe's effective ones, with their weighted bond lengths. The search for the tetragonal phase leans against forms in which Hf and Zr lose their eighth bond, and of two searches for a sevenfold phase, one that keeps it whole is preferred to one that half collapses. Two cells' levels are lined up by the mean electrostatic potential at their O atoms. There is no vibrational, surface or interface energy.", "known_errors": ["The checks against measurements give mean differences, for r²SCAN+rVV10 unless another method is named. Our marks were set beforehand. A value's is in brackets, and changes between compositions or stresses have to be within 50% of their size, with 80% going the right way.", "The polar phase's lattice constants, against measured ones of HfO2 with Ce, Y or Zr and of ZrO2: 0.6% off on 16 values (mark 1%). This met our marks.", "The HSE06 gap, against a film of Hf0.5Zr0.5O2: 6% too high on 1 value (mark 10%). This met our marks.", "The tetragonal phase's energy over the monoclinic's at 0 K, against the heats of that change in hot HfO2 and ZrO2: 28% too high on 2 values (mark 30%); the change is 98% off. This missed our marks.", "Whether the dopants with which one lab found a high remanent polarisation (Y, La, Sr, Ba, Nd, Sm and Er) favour polar over monoclinic HfO2, at 6.25%, more than those with a low one (Al, Ga, In, Mg, Co and Ni): 42 of 42 pairs go the right way. This met our marks. The order within either group wasn't tested.", "Which way HfO2's phases move with more Y, Sr, Ba, Mg or Ce, against experiment: 5 of 6 go the right way. This met our marks. The wrong one is Mg's.", "Other dopants weren't checked, nor the effects of vacancies or strain.", "VASP's r²SCAN+rVV10 differs by 6% on 23 energies (of 36 meV per formula unit on average).", "In undoped crystals, on 33 energies (of 47 meV per formula unit on average), the differences from the RPA are 6% for r²SCAN+rVV10, 33% for r²SCAN, 13% for PBEsol, 35% for LDA and 50% for HSE06.", "A doped cell's stress-free phases are searched twice, the second time harder. So a lower form may remain.", "Another quasi-random arrangement of the dopants changed 84 energies between phases by 24% on average, and 28 meV per formula unit at most."], "energy_over_the_polar_phase_meV_per_formula_unit": {"monoclinic (P2₁/c)": {"r²SCAN+rVV10": -32.9, "r²SCAN": -48.9, "PBEsol": -51.1, "LDA": -39.0, "HSE06": -61.2, "methods_agree_on_the_sign": "yes"}, "antipolar orthorhombic (Pbca)": {"r²SCAN+rVV10": -0.6, "r²SCAN": 5.3, "PBEsol": 0.1, "LDA": -3.5, "HSE06": 8.8, "methods_agree_on_the_sign": "no"}, "tetragonal (P4₂/nmc)": {"r²SCAN+rVV10": 9.7, "r²SCAN": 13.6, "PBEsol": 10.9, "LDA": -4.2, "HSE06": 12.4, "methods_agree_on_the_sign": "no"}}, "lowest_of_these": {"r²SCAN+rVV10": "monoclinic", "r²SCAN": "monoclinic", "PBEsol": "monoclinic", "LDA": "monoclinic", "HSE06": "monoclinic"}, "changes": {"from": "Hf0.25Zr0.75O2, stress-free", "the monoclinic (P2₁/c) phase's energy over the polar phase's, in meV per formula unit": {"r²SCAN+rVV10": 3.5, "r²SCAN": 4.0, "PBEsol": 3.4, "LDA": 2.7, "HSE06": 2.7, "methods_agree_on_the_sign": "yes"}, "the antipolar orthorhombic (Pbca) phase's energy over the polar phase's, in meV per formula unit": {"r²SCAN+rVV10": 14.7, "r²SCAN": 16.8, "PBEsol": 12.7, "LDA": 11.0, "HSE06": 17.8, "methods_agree_on_the_sign": "yes"}, "the tetragonal (P4₂/nmc) phase's energy over the polar phase's, in meV per formula unit": {"r²SCAN+rVV10": -30.6, "r²SCAN": -29.7, "PBEsol": -27.3, "LDA": -28.8, "HSE06": -30.4, "methods_agree_on_the_sign": "yes"}, "the polar phase's gap, in eV": {"r²SCAN+rVV10": -0.13, "r²SCAN": -0.1, "PBEsol": -0.23, "LDA": -0.23, "HSE06": -0.13, "methods_agree_on_the_sign": "yes"}, "the polar phase's last filled and first empty levels, in eV": {"HSE06": [0.02, -0.11]}}, "phases": {"polar orthorhombic (Pca2₁)": {"search": "PET-MAD relaxed 51 starts, of which 50 kept this phase, and r²SCAN+rVV10 refined 2.", "r²SCAN+rVV10": {"a_b_c_A": [5.272, 5.041, 5.068], "volume_per_cation_site_A3": 33.67, "by_element": {"Ge": {"coordination": 5.6, "bond_A": 1.928, "bader_charge_e": 2.51}, "Zr": {"coordination": 6.7, "bond_A": 2.142, "bader_charge_e": 2.69}, "Hf": {"coordination": 6.7, "bond_A": 2.126, "bader_charge_e": 2.73}, "O": {"coordination": 3.3, "bond_A": 2.128, "bader_charge_e": -1.35}}, "mean_anion_shifts_from_fluorite_A": {"tetragonal_along_a": 0.37, "polar_along_c": 0.265, "antipolar_along_c": 0.274}, "rms_shift_from_the_pure_phase_A": 0.09}, "r²SCAN": {"a_b_c_A": [5.29, 5.052, 5.082]}, "PBEsol": {"a_b_c_A": [5.26, 5.034, 5.059]}, "LDA": {"a_b_c_A": [5.212, 4.998, 5.018]}, "gap_eV": {"r²SCAN+rVV10": 4.36, "r²SCAN": 4.38, "PBEsol": 3.72, "LDA": 3.74, "HSE06": 5.49}}, "monoclinic (P2₁/c)": {"search": "PET-MAD relaxed 51 starts, of which 51 kept this phase, and r²SCAN+rVV10 refined 2.", "r²SCAN+rVV10": {"a_b_c_A": [5.308, 5.116, 5.19], "angles_deg": [90.0, 90.0, 99.0], "volume_per_cation_site_A3": 34.8, "by_element": {"Ge": {"coordination": 5.7, "bond_A": 1.932, "bader_charge_e": 2.51}, "Zr": {"coordination": 6.6, "bond_A": 2.137, "bader_charge_e": 2.68}, "Hf": {"coordination": 6.7, "bond_A": 2.128, "bader_charge_e": 2.72}, "O": {"coordination": 3.4, "bond_A": 2.128, "bader_charge_e": -1.34}}}, "r²SCAN": {"a_b_c_A": [5.341, 5.138, 5.186], "angles_deg": [90.0, 90.0, 99.2]}, "PBEsol": {"a_b_c_A": [5.304, 5.114, 5.179], "angles_deg": [90.0, 90.0, 99.4]}, "LDA": {"a_b_c_A": [5.248, 5.07, 5.149], "angles_deg": [90.0, 90.0, 99.3]}, "gap_eV": {"r²SCAN+rVV10": 4.1, "r²SCAN": 4.15, "PBEsol": 3.51, "LDA": 3.51, "HSE06": 5.18}, "last_filled_and_first_empty_levels'_shifts_from_the_polar_phase_eV": {"HSE06": [0.05, -0.26]}}, "antipolar orthorhombic (Pbca)": {"search": "PET-MAD relaxed 59 starts, of which 59 kept this phase, and r²SCAN+rVV10 refined 4.", "r²SCAN+rVV10": {"a_b_c_A": [5.237, 5.018, 5.067], "volume_per_cation_site_A3": 33.29, "by_element": {"Ge": {"coordination": 5.8, "bond_A": 1.956, "bader_charge_e": 2.48}, "Zr": {"coordination": 6.8, "bond_A": 2.147, "bader_charge_e": 2.69}, "Hf": {"coordination": 6.8, "bond_A": 2.136, "bader_charge_e": 2.73}, "O": {"coordination": 3.4, "bond_A": 2.134, "bader_charge_e": -1.35}}}, "r²SCAN": {"a_b_c_A": [5.246, 5.031, 5.082]}, "PBEsol": {"a_b_c_A": [5.228, 5.01, 5.058]}, "LDA": {"a_b_c_A": [5.19, 4.973, 5.017]}, "gap_eV": {"r²SCAN+rVV10": 3.98, "r²SCAN": 3.97, "PBEsol": 3.37, "LDA": 3.41, "HSE06": 5.1}, "last_filled_and_first_empty_levels'_shifts_from_the_polar_phase_eV": {"HSE06": [0.04, -0.35]}}, "tetragonal (P4₂/nmc)": {"search": "PET-MAD relaxed 51 starts, of which 51 kept this phase, and r²SCAN+rVV10 refined 2.", "r²SCAN+rVV10": {"a_b_c_A": [5.193, 5.069, 5.068], "volume_per_cation_site_A3": 33.35, "by_element": {"Ge": {"coordination": 4.0, "bond_A": 1.793, "bader_charge_e": 2.49}, "Zr": {"coordination": 6.6, "bond_A": 2.149, "bader_charge_e": 2.7}, "Hf": {"coordination": 6.7, "bond_A": 2.144, "bader_charge_e": 2.74}, "O": {"coordination": 3.2, "bond_A": 2.126, "bader_charge_e": -1.35}}, "rms_shift_from_the_pure_phase_A": 0.11, "share_of_Hf_and_Zr_with_eight_bonds_of_those_that_vacancies_allow": 1}, "r²SCAN": {"a_b_c_A": [5.22, 5.08, 5.079]}, "PBEsol": {"a_b_c_A": [5.171, 5.06, 5.06]}, "LDA": {"a_b_c_A": [5.096, 5.025, 5.024]}, "gap_eV": {"r²SCAN+rVV10": 4.67, "r²SCAN": 4.68, "PBEsol": 4.1, "LDA": 4.09, "HSE06": 5.82}, "last_filled_and_first_empty_levels'_shifts_from_the_polar_phase_eV": {"HSE06": [-0.13, 0.2]}}, "non-polar orthorhombic (Pbcn)": {"search": "PET-MAD relaxed 51 starts, of which 51 kept this phase, and r²SCAN+rVV10 refined 2.", "not_found": "In r²SCAN+rVV10 it relaxed to a structure nearer to the tetragonal phase. It ended 0.11 Å rms from the pure tetragonal phase, with 0 atoms over 0.7 Å from its sites, and 3% of the way to the monoclinic phase. That end lies at +9.7 meV per formula unit from the polar phase."}}, "r²SCAN+rVV10_structure_of_the_polar_phase": {"cell_A": [[10.543, 0.0, 0.0], [0.0, 10.082, 0.0], [0.0, 0.0, 10.135]], "fractional_positions": {"Ge": "0.0303 0.9969 0.0134", "Zr": "0.0157 0.0095 0.4972; 0.9875 0.2366 0.2412; 0.0144 0.5094 0.9985; 0.0128 0.5053 0.5028; 0.9856 0.7397 0.2514; 0.9845 0.7481 0.7514; 0.2392 0.0070 0.2513; 0.2288 0.0081 0.7540; 0.2638 0.2450 0.0039; 0.2652 0.2417 0.5009; 0.2350 0.5081 0.2520; 0.2324 0.5092 0.7481; 0.2657 0.7395 0.0008; 0.5122 0.0094 0.9990; 0.5144 0.0104 0.4995; 0.5159 0.5079 0.5004; 0.4860 0.7402 0.2505; 0.4835 0.7422 0.7490; 0.7352 0.0066 0.2463; 0.7673 0.2413 0.4947; 0.7364 0.5060 0.2481; 0.7360 0.5100 0.7502; 0.7653 0.7495 0.0016; 0.7656 0.7430 0.5003", "Hf": "0.9783 0.2385 0.7515; 0.2650 0.7410 0.5009; 0.4870 0.2424 0.2500; 0.4810 0.2440 0.7501; 0.5169 0.5098 0.9982; 0.7298 0.0115 0.7470; 0.7632 0.2421 0.9960", "O": "0.1389 0.1367 0.1250; 0.1177 0.1446 0.3754; 0.1331 0.1478 0.6313; 0.0899 0.1250 0.8840; 0.0708 0.4051 0.1742; 0.1837 0.4103 0.4314; 0.0656 0.4092 0.6808; 0.1801 0.4059 0.9252; 0.1355 0.6428 0.1273; 0.1152 0.6428 0.3775; 0.1337 0.6462 0.6260; 0.1150 0.6459 0.8767; 0.0657 0.9096 0.1744; 0.1827 0.9073 0.4266; 0.0663 0.9106 0.6752; 0.1802 0.9113 0.9394; 0.3885 0.1077 0.1273; 0.3673 0.1070 0.3758; 0.3830 0.1069 0.6270; 0.3551 0.1125 0.8764; 0.3183 0.3394 0.1818; 0.4341 0.3405 0.4276; 0.3179 0.3436 0.6774; 0.4319 0.3435 0.9296; 0.3861 0.6046 0.1251; 0.3651 0.6072 0.3760; 0.3836 0.6083 0.6242; 0.3653 0.6052 0.8756; 0.3179 0.8391 0.1800; 0.4320 0.8408 0.4306; 0.3121 0.8411 0.6807; 0.4291 0.8433 0.9267; 0.6383 0.1432 0.1235; 0.6165 0.1442 0.3724; 0.6328 0.1476 0.6239; 0.6036 0.1440 0.8749; 0.5684 0.4081 0.1764; 0.6826 0.4089 0.4265; 0.5669 0.4107 0.6807; 0.6822 0.4109 0.9278; 0.6363 0.6430 0.1240; 0.6162 0.6430 0.3749; 0.6351 0.6441 0.6252; 0.6137 0.6462 0.8756; 0.5674 0.9076 0.1767; 0.6829 0.9110 0.4280; 0.5637 0.9105 0.6780; 0.6815 0.9127 0.9269; 0.8984 0.0983 0.1015; 0.8678 0.1053 0.3643; 0.8834 0.1065 0.6173; 0.8418 0.1289 0.8558; 0.8192 0.3344 0.1765; 0.9344 0.3399 0.4220; 0.8193 0.3469 0.6693; 0.9286 0.3483 0.9239; 0.8863 0.6046 0.1269; 0.8649 0.6060 0.3765; 0.8855 0.6109 0.6275; 0.8648 0.6189 0.8775; 0.8164 0.8371 0.1831; 0.9333 0.8415 0.4288; 0.8160 0.8443 0.6805; 0.9369 0.8632 0.9349"}}, "run_times": ["one phase's search with PET-MAD, and its r²SCAN+rVV10 relaxations in our DFT code, 10 runs (96 atoms): 153 to 395 s each on 8 vCPUs (AMD EPYC, AMD EPYC 9755, Intel Xeon).", "tighter r²SCAN+rVV10 relaxations of the phases in our DFT code, 4 runs (96 atoms): 61 to 68 s each on 8 vCPUs (AMD EPYC 9755, Intel Xeon 6975P-C).", "r²SCAN+rVV10 single points in our DFT code, with a search for lower electronic states and Bader charges (96 atoms): 1,521 s on 8 vCPUs (AMD EPYC 9755).", "the phases, bands and saddle relaxed again in r²SCAN, in our DFT code, with steps from PET-MAD (96 atoms): 1,551 s on 8 vCPUs (AMD EPYC 9755).", "tighter r²SCAN relaxations of the phases in our DFT code (96 atoms): 233 s on 8 vCPUs (AMD EPYC 9755).", "r²SCAN single points in our DFT code, with a search for lower electronic states (96 atoms): 833 s on 8 vCPUs (AMD EPYC 9755).", "the phases, bands and saddle relaxed again in PBEsol, in our DFT code, with steps from PET-MAD (96 atoms): 741 s on 8 vCPUs (AMD EPYC 9755).", "tighter PBEsol relaxations of the phases in our DFT code (96 atoms): 137 s on 8 vCPUs (AMD EPYC 9755).", "PBEsol single points in our DFT code, with a search for lower electronic states (96 atoms): 145 s on 8 vCPUs (AMD EPYC 9755).", "the phases, bands and saddle relaxed again in LDA, in our DFT code, with steps from PET-MAD (96 atoms): 2,345 s on 8 vCPUs (AMD EPYC 9755).", "tighter LDA relaxations of the phases in our DFT code (96 atoms): 127 s on 8 vCPUs (AMD EPYC 9755).", "LDA single points in our DFT code, with a search for lower electronic states (96 atoms): 138 s on 8 vCPUs (AMD EPYC 9755).", "HSE06 single points in our DFT code, with a search for lower electronic states, 2 runs (96 atoms): 62 to 74 s each on one H100.", "r²SCAN+rVV10 single points in our DFT code, with a search for lower electronic states (96 atoms): 164 s on 8 vCPUs (AMD EPYC 9755)."]}